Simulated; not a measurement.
{"formula": "NiInGa", "space_group": "F-43m", "property": "plasma frequency and Fermi velocity", "method": {"name": "r²SCAN", "program": "The DFT code and BoltzTraP2 26.3.1", "known_error": "In our tests on 28 metals, its plasma frequencies missed the measured ones by 13% in the median and were mostly too high, most of all in the magnets Fe and FeSn, at 1.7 and 2.6 times the measured."}, "notes": ["BoltzTraP2 interpolated the bands from 145 irreducible k-points. The sums over the Fermi surface are at 300 K, without spin–orbit coupling. The plasma frequency is Drude's, unscreened. All electrons are taken to have one mean free path λ, which isn't calculated. Correlations that make electrons heavier are left out."], "values": {"plasma_frequency_eV": 8.03, "rms_fermi_velocity_1e5_m_per_s": 10.1, "resistivity_times_mean_free_path_1e-16_ohm_m2": 7.8}, "structure": {"cell": {"a": 5.915}, "sites": [["Ni", "4a", 0, 0, 0], ["In", "4c", 0.25, 0.25, 0.25], ["Ga", "4d", 0.75, 0.75, 0.75]], "relaxed_in": "r²SCAN", "starting_structure": "a calculated one from the Open Quantum Materials Database"}, "ground_state": {"method": "r²SCAN", "program": "dft", "energy_above_hull_meV_per_atom": 102, "magnetic_order": "none"}, "notes_on_the_results": {"notes": ["On their own k-mesh, these sums have 0.41 states per eV and atom at the Fermi level."]}, "run_times": {"this_property": ["r²SCAN single point with band energies, 3 runs (3 atoms, 1,024 k-points): from 8 s (bands at 320 k-points) to 13 s (bands at 145 k-points) on 4 vCPUs, summing to 31 s.", "BoltzTraP2, band interpolation and Boltzmann transport, 2 runs (3 atoms, 3 bands): 7 s (56 irreducible k-points) and 7 s (145 irreducible k-points) on 4 vCPUs (AMD EPYC).", "Together these used 3.0 vCPU-minutes."]}}